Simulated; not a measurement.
{"material": "amorphous Co₈₃P₁₇", "nominal_atomic_percent": {"Co": 83.0, "P": 17.0}, "how_its_cells_were_made": "The learned potential PET-OMat-S 1.0 cooled 4 melts of about 100 atoms (starting temperature 1600 K) at 17 to 18 K/ps, with its pressure corrected to DFT's, to 45% of their starting temperature, and then to 300 K in a few ps. VASP, in r²SCAN at one k-point, with collinear spin from a ferromagnetic start, then relaxed each glass's atoms and volume at 0 K. So fast a quench leaves more disorder than a real glass has, and the composition may really crystallise or unmix.", "cell": "Number 3 of 4. One cell's values scatter about the glass's.", "atoms_in_the_cell": {"Co": 83, "P": 17}, "structure": {"method": "A learned potential's quench, relaxed in r²SCAN by VASP.", "cubic_cell_side_angstrom": 10.286, "positions_angstrom": {"Co": [[5.74, 9.37, 4.93], [7.81, 6.29, 3.69], [5.16, 9.58, 7.73], [6.21, 5.15, 2.43], [3.99, 3.44, 6.4], [9.94, 8.95, 5.86], [8.83, 4.55, 6.68], [10.0, 8.27, 0.73], [10.16, 0.81, 6.8], [7.26, 7.86, 9.1], [9.19, 6.61, 9.48], [3.61, 8.74, 0.58], [5.02, 5.84, 6.79], [5.51, 6.95, 4.46], [7.18, 3.31, 8.63], [2.95, 6.24, 8.02], [0.13, 0.46, 0.42], [4.35, 0.85, 5.84], [1.06, 8.42, 4.11], [5.3, 1.97, 7.93], [6.93, 8.46, 2.95], [4.92, 0.77, 3.36], [6.57, 2.77, 2.53], [4.89, 4.3, 8.57], [7.12, 5.68, 8.08], [8.03, 1.07, 1.06], [6.5, 1.92, 4.85], [4.68, 4.99, 0.64], [5.72, 7.23, 1.19], [5.75, 0.03, 1.25], [2.88, 8.61, 8.36], [5.89, 2.44, 0.21], [2.74, 2.56, 8.51], [6.78, 0.51, 9.24], [1.9, 9.75, 6.34], [0.71, 3.49, 3.04], [5.24, 4.47, 4.45], [0.53, 0.5, 4.43], [1.4, 5.92, 3.64], [1.65, 9.7, 2.13], [10.04, 2.97, 0.9], [9.75, 2.64, 5.26], [2.75, 3.97, 4.03], [8.78, 2.07, 3.22], [8.04, 6.72, 1.32], [8.98, 1.67, 9.0], [1.91, 2.03, 5.77], [1.86, 7.3, 1.83], [1.29, 6.9, 9.68], [2.27, 4.68, 1.51], [3.92, 5.87, 2.83], [7.92, 8.19, 5.09], [4.53, 8.55, 2.87], [8.2, 9.64, 7.41], [2.5, 1.59, 3.32], [5.0, 6.94, 9.07], [1.3, 4.49, 9.54], [0.88, 4.51, 5.57], [3.13, 5.69, 5.53], [1.45, 0.37, 8.58], [3.97, 8.08, 6.18], [1.61, 7.41, 6.31], [8.74, 7.16, 7.2], [9.87, 6.64, 5.26], [0.2, 8.48, 8.2], [6.36, 3.82, 6.52], [7.64, 8.97, 0.81], [6.92, 5.2, 10.29], [6.36, 7.78, 6.81], [9.21, 4.36, 9.17], [9.28, 9.78, 2.7], [3.05, 9.75, 4.29], [8.38, 0.29, 5.03], [4.13, 0.74, 9.77], [0.09, 5.64, 1.21], [0.3, 3.11, 7.52], [8.51, 4.45, 2.16], [9.69, 7.41, 2.89], [7.71, 3.91, 4.44], [0.4, 5.82, 7.66], [2.21, 2.05, 0.87], [8.1, 2.12, 6.83], [4.22, 3.2, 2.26]], "P": [[0.45, 1.37, 2.37], [3.29, 6.51, 0.24], [7.92, 3.19, 0.48], [0.76, 2.23, 9.46], [5.47, 9.02, 9.81], [4.28, 2.47, 4.45], [3.05, 7.46, 4.18], [6.53, 0.53, 6.58], [9.64, 4.89, 3.97], [3.58, 0.42, 1.71], [3.34, 0.6, 7.67], [8.89, 9.75, 9.48], [7.13, 0.44, 3.07], [3.85, 3.11, 10.26], [2.22, 4.31, 7.3], [1.57, 9.12, 10.17], [7.1, 5.85, 5.74]]}}, "density": {"method": "The volume that VASP's r²SCAN gave after the learned potential's quench.", "known_error": "Against 31 measured amorphous metals it was 3% high on average, and its root-mean-square error in a change was 9%.", "g_per_cm3": 8.27}}